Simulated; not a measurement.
{"formula": "RbTlCaCl4", "space_group": "I4mm", "property": "electric field gradients and quadrupole couplings", "method": {"name": "r²SCAN+rVV10", "program": "dft", "known_error": "In our tests on 74 crystals, 83 quadrupole couplings of various elements lay typically 10% from the measured ones, and within 25% four times in five, though small ones can be far off."}, "notes": ["The gradients are for atoms at rest. Vzz is the tensor's principal value of largest size. A coupling is the size of eQVzz/h, for the isotope's tabulated quadrupole moment Q (Stone, IAEA, INDC(NDS)-0833, 2021). A site's number counts its element's sites in the structure's order.", "Spin–orbit coupling is left out, which can move the gradients at and beside Tl. In our tests it moved some heavy elements' by next to nothing, and Bi's in Bi₂Se₃ by over half.", "We haven't compared a gradient at Tl with measurement, so the known error doesn't cover it.", "The remaining notes are on the crystal's structure and ground state.", "Without spin–orbit coupling, the gap in r²SCAN+rVV10 of a halide of Tl or Pb is typically about 10% too narrow.", "With spin–orbit coupling a gap in r²SCAN+rVV10 is usually too narrow, so it needn't be nearer the real one than the gap without."], "values": {"sites": {"Rb": {"Vzz_1e21_V_per_m2": -2.83, "asymmetry": 0.0, "isotope": "87Rb", "quadrupole_coupling_size_MHz": 9.15, "highest_NQR_line_MHz": 4.58}, "Tl": {"Vzz_1e21_V_per_m2": -11.4, "asymmetry": 0.0}, "Ca": {"Vzz_1e21_V_per_m2": -0.014, "asymmetry": 0.0, "isotope": "43Ca", "quadrupole_coupling_size_MHz": 0.014, "highest_NQR_line_MHz": 0.003}, "Cl1": {"Vzz_1e21_V_per_m2": 3.32, "asymmetry": 0.0, "Vzz_axis": "along c (along its bonds to Ca and Tl)", "isotope": "35Cl", "quadrupole_coupling_size_MHz": 6.56, "highest_NQR_line_MHz": 3.28}, "Cl2": {"Vzz_1e21_V_per_m2": -0.053, "asymmetry": 0.0, "Vzz_axis": "along c (towards a neighbouring Ca)", "isotope": "35Cl", "quadrupole_coupling_size_MHz": 0.105, "highest_NQR_line_MHz": 0.052}, "Cl3": {"Vzz_1e21_V_per_m2": 1.76, "asymmetry": 0.76, "Vzz_axis": "at right angles to c (towards a neighbouring Ca)", "isotope": "35Cl", "quadrupole_coupling_size_MHz": 3.47, "highest_NQR_line_MHz": 1.9}}}, "structure": {"cell": {"a": 5.267, "c": 16.111}, "sites": [["Rb", "2a", 0, 0, 0], ["Tl", "2a", 0, 0, 0.2837], ["Ca", "2a", 0, 0, 0.6399], ["Cl", "2a", 0, 0, 0.47], ["Cl", "2a", 0, 0, 0.8057], ["Cl", "4b", 0, 0.5, 0.1379]], "relaxed_in": "r²SCAN+rVV10", "starting_structure": "a calculated one from the Alexandria database"}, "ground_state": {"method": "r²SCAN+rVV10", "program": "dft", "energy_above_hull_meV_per_atom": 53, "magnetic_order": "none"}, "notes_on_the_results": {"notes": ["By Löwdin's projections, Cl1's p orbital along the axis of Vzz holds 1.80 electrons, and the two across it 1.91 each on average; Cl2's p orbital along the axis of Vzz holds 1.87 electrons, and the two across it 1.87 each on average; Cl3's p orbital along the axis of Vzz holds 1.82 electrons, and the two across it 1.87 each on average. These counts move charge from anions to cations, so they compare only between sites with like neighbours, and to about 0.03 electron. In our tests an imbalance of under 0.2 electron followed the gradient poorly."]}, "run_times": {"this_property": ["r²SCAN+rVV10 single point with electric field gradients (7 atoms, 200 k-points): 22 s on 4 vCPUs (Intel Xeon).", "r²SCAN+rVV10 single point (7 atoms, 200 k-points): 27 s on 4 vCPUs (Intel Xeon).", "Together these used 3.3 vCPU-minutes."]}}